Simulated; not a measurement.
{"formula": "SrCo6O11", "space_group": "P6_3/mmc", "property": "thermal expansion", "method": {"name": "the quasi-harmonic approximation to first order (Grüneisen's relation), by finite displacements in r²SCAN+U", "program": "The DFT code for the forces and stresses, with our own scripts for the phonons and their sums", "known_error": "In our test of r²SCAN on 31 insulators without moments, mostly simple and all bonded in three dimensions, the mean coefficient near 300 K was typically 9% from the measured one, and nine in ten were within 20%, while the seven whose axes were compared, all uniaxial, were typically 1 × 10⁻⁶/K off along an axis and 4 at worst, which a crystal that expands more may exceed."}, "notes": ["The phonons are frozen waves at one special wavevector, in a supercell of 72 atoms, with the crystal pulled and pushed by up to 0.8%.", "The modes and the stiffness are kept as at 0 K, so above 300 K a real crystal's coefficient usually rises further than these do.", "The full quasi-harmonic approximation, which lets the crystal soften as it swells and here, as a simplification, takes each frequency as a straight line in the strain, tends to overshoot in insulators.", "The listed modes are at the volume of 0 K, and their Grüneisen parameters are for pressure from all sides. A single mode's is less sure than a group's, above all at a low frequency.", "Left out are defects, melting and other changes of phase, and any anharmonicity beyond the modes' shift with strain.", "The spins are held in their order of 0 K at every temperature, so the change of volume as that order is lost, as in Invar, is left out too, as is their heat capacity.", "Heat's excitation of an ion's low-lying d or f levels isn't calculated, so where such levels are unequally filled the axes can be far off.", "A mean coefficient is over the directions, and at one temperature unless a range is named. The bulk moduli are Reuss's bound. Those at 0 and 300 K are the static lattice's at those temperatures' volumes, so they have only the softening that comes from swelling. The modes are grouped by frequency, and their Grüneisen parameters are weighted by heat capacity. Those, the thermal pressures and any compliances are at the volume of 0 K with zero-point motion, and the mean coefficient is the thermal pressure over three times the modulus there.", "The remaining notes are on the crystal's structure and ground state.", "In our tests on oxides, the gap in r²SCAN with a U missed measured ones by 0.5 eV on average, and was about as often too wide as too narrow.", "r²SCAN+U can choose the wrong magnetic order, or give one to a crystal that really has none."], "caution": "Some of these results are doubtful; see the notes after them.", "structure": {"cell": {"a": 5.594, "c": 12.728}, "sites": [["Sr", "2c", "1/3", "2/3", 0.25], ["Co", "2d", "1/3", "2/3", 0.75], ["Co", "4e", 0, 0, 0.1498], ["Co", "6g", 0.5, 0, 0], ["O", "4f", "1/3", "2/3", 0.5781], ["O", "6h", 0.8574, 0.7148, 0.25], ["O", "12k", 0.176, 0.352, 0.0781]], "relaxed_in": "r²SCAN+U (U = 2.3 eV on Co)", "starting_structure": "a calculated one from the Materials Project"}, "values": {"mean_linear_expansion_at_300_K_1e-6_per_K": 7.7, "expansion_by_axis_at_300_K_1e-6_per_K": {"a": 5.0, "b": 5.0, "c": 13.0}, "thermal_pressure_by_axis_at_300_K_MPa_per_K": {"a": 3.9, "b": 3.9, "c": 4.7}, "compliances_at_0_K_per_TPa": {"S11 + S12": 2.35, "S13": -0.89, "S33": 4.26}, "mean_linear_expansion_by_temperature_1e-6_per_K": {"100 K": 2.9, "200 K": 5.8, "300 K": 7.7, "400 K": 8.7, "500 K": 9.3, "700 K": 9.9, "1000 K": 10.3, "1300 K": null}, "mean_linear_expansion_from_300_to_1000_K_1e-6_per_K": 9.6, "fully_quasi_harmonic_expansion_at_300_K_1e-6_per_K": 8.0, "mean_gruneisen_parameter_at_300_K": 1.41, "mean_frequency_by_third_of_the_modes_cm-1": {"lowest": 205, "middle": 435, "highest": 626}, "gruneisen_parameter_by_third_of_the_modes": {"lowest": 1.7, "middle": 1.1, "highest": 1.4}, "part_of_mean_expansion_by_third_of_the_modes_1e-6_per_K": {"lowest": 3.9, "middle": 1.9, "highest": 1.8}, "thermal_pressure_at_300_K_MPa_per_K": 4.3, "zero_point_swelling_percent_of_volume": 0.91, "volume_at_300_K_Å3_per_atom": 9.7, "density_at_300_K_g_per_cm3": 5.87, "static_bulk_modulus_GPa": 194, "bulk_modulus_at_0_K_GPa": 185, "bulk_modulus_at_300_K_GPa": 182, "heat_capacity_at_constant_pressure_at_300_K_J_per_K_mol_atoms": 17.8, "specific_heat_at_300_K_J_per_g_K": 0.519, "calculated_wavevectors": [{"at": "M", "modes_as_cm-1_and_gruneisen_parameter": [[104, 6.0], [105, 7.2], [106, 2.2], [110, 2.5], [121, 2.9], [123, 1.7], [125, 1.9], [125, 3.5], [140, 0.3], [155, 1.4], [158, 2.0], [164, 0.8], [165, 1.0], [166, 1.2], [175, 0.62], [202, 1.26], [204, 1.87], [211, 0.62], [212, 0.61], [214, 1.06], [230, 1.22], [246, 1.26], [248, 0.95], [255, 0.84], [255, 1.17], [255, 1.21], [258, 0.6], [263, 1.29], [269, 1.25], [270, 0.97], [276, 1.83], [279, 1.49], [280, 1.13], [302, 1.14], [303, 0.97], [303, 0.87], [314, 1.25], [318, 0.68], [319, 0.77], [320, 1.28], [326, 0.79], [331, 0.54], [336, 0.89], [356, 0.95], [365, 0.6], [370, 0.85], [391, 0.78], [396, 0.82], [397, 1.38], [405, 1.39], [407, 1.14], [414, 0.94], [422, 0.99], [443, 0.95], [447, 0.86], [455, 0.8], [468, 0.89], [481, 0.87], [486, 0.85], [494, 1.81], [496, 0.89], [496, 1.62], [497, 1.85], [499, 1.57], [516, 1.3], [518, 1.27], [519, 1.3], [519, 1.38], [526, 1.38], [527, 1.46], [536, 1.43], [543, 1.12], [545, 1.69], [546, 1.01], [548, 1.24], [551, 1.56], [562, 1.19], [567, 1.2], [569, 1.1], [569, 1.1], [581, 0.9], [590, 1.33], [590, 1.25], [591, 1.4], [591, 1.33], [592, 1.01], [594, 1.28], [605, 1.66], [608, 1.44], [608, 1.79], [615, 1.64], [617, 1.67], [631, 1.57], [631, 1.54], [635, 1.55], [635, 1.58], [643, 1.52], [645, 1.48], [649, 1.27], [649, 1.16], [672, 1.29], [677, 1.24], [713, 1.77], [715, 1.77], [727, 1.49], [728, 1.51], [774, 1.55], [775, 1.55]]}]}, "ground_state": {"method": "r²SCAN+U", "program": "dft", "energy_above_hull_meV_per_atom": 40, "magnetic_order": "antiferromagnetic", "kind_of_order_is_decided_in_this_method": false}, "notes_on_the_results": {"notes": ["The wavevectors were chosen by the learned potential PET-OMat, which gives 12.2 × 10⁻⁶/K for the mean coefficient at 300 K, on a structure that the potential relaxed and DFT didn't. DFT's coefficient is far from that, so how much is missed by sampling so few wavevectors isn't known.", "By 1300 K its length along an axis has changed by over 1.7%, beyond which this first-order theory isn't trusted. At face value, and if the crystal stays solid, its mean coefficient is 10.4 × 10⁻⁶/K at 1300 K, which isn't counted as a result.", "The Grüneisen parameter of each group of modes may be off by 0.4 or more.", "No mode at these wavevectors has a negative Grüneisen parameter.", "In DFT the crystal has no imaginary mode at the wavevectors that were calculated for these numbers, near the volume that zero-point motion gives it. It is stable throughout the zone in the learned potential PET-OMat, on a structure that the potential relaxed and DFT didn't.", "A separate calculation of its harmonic spectrum, by frozen waves, found no imaginary mode at its own wavevectors.", "The remaining notes are on the crystal's structure and ground state.", "Another structure of this formula, one from the Materials Project in space group P6_3/mmc, which starts out like the crystal and relaxes to a lower minimum, lies 15 meV per atom below the crystal."]}, "run_times": {"this_property": ["The learned potential PET-OMat, relaxation, and quasi-harmonic phonons in supercells (36-atom unit cell): 3.5 min on 16 vCPUs (Intel Xeon).", "r²SCAN+U single point, 188 runs (72 atoms, 90 k-points, spin-polarised): 2.1 to 15 min each on 16 vCPUs, summing to 21 h.", "Together these used 344 vCPU-hours."]}}